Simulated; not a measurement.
{"formula": "Sc2MgSn", "space_group": "P4/mmm", "property": "magnetic moments under pressure", "method": {"name": "r²SCAN, from cells of slightly less and more volume with the shape and atoms relaxed, at 0 K", "program": "dft", "known_error": "In our tests of r²SCAN on three strongly magnetic metals, the net moment's fall with pressure was within 12% of the measured one in two of them, but three times too small in YFe₂, and in 29 crystals whose d ln m/d ln V was 1 or more, another meta-GGA found no magnetic order in half, and typically differed by a factor of two in the rest."}, "notes": ["The values leave out spin–orbit coupling.", "The remaining notes are on the crystal's structure and ground state.", "r²SCAN can give a metal moments that are too large, or that the real one lacks, and can choose the wrong order."], "values": {"log_moment_slope_with_log_volume": 0.62, "hydrostatic_bulk_modulus_GPa": 66.2}, "structure": {"cell": {"a": 4.525, "c": 4.356}, "sites": [["Sc", "2e", 0, 0.5, 0.5], ["Mg", "1a", 0, 0, 0], ["Sn", "1c", 0.5, 0.5, 0]], "relaxed_in": "r²SCAN", "starting_structure": "a calculated one from the Alexandria database"}, "ground_state": {"method": "r²SCAN", "program": "dft", "energy_above_hull_meV_per_atom": 40, "magnetic_order": "antiferromagnetic"}, "notes_on_the_results": {"notes": ["With 2% less and more volume (steps of 0.02 in ln V), and the shape and atoms relaxed, in the same magnetic order, the pressure changes by +1.38 and −1.27 GPa, which is a bulk modulus of 66.2 GPa. Each 1% of volume changes a by 0.35% and c by 0.31%.", "The integral of the spin density's size, which is 0.32 μB per atom, changes by −1.25% when squeezed and by +1.21% when stretched, so d ln m/d ln V is 0.62."]}, "run_times": {"this_property": ["r²SCAN relaxation in a fixed cell, 7 runs (8 atoms, 486 k-points, spin-polarised, 1 step): 6 to 15 s each on 16 vCPUs, summing to 73 s."]}}